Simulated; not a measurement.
{"formula": "K2Mn2C12O12·2H2O", "space_group": "P2_1/c", "property": "band gap", "method": {"name": "HSE06, without phonons or spin–orbit coupling", "program": "dft", "known_error": "In our tests on eight chalcogenides of divalent manganese, HSE06 missed the measured gap by 0.3 eV on average, and was about 1 eV too narrow in the one oxide."}, "notes": ["Excitations within a partly filled d shell can absorb light far below this gap.", "Coordinates of k are in the reciprocal axes of the conventional cell.", "The remaining notes are on the crystal's structure and ground state.", "r²SCAN+rVV10 can choose the wrong magnetic order, or give one to a crystal that really has none."], "caution": "The crystal's structure or ground state is in some doubt; see the notes after the results.", "structure": {"cell": {"a": 8.35, "b": 10.812, "c": 9.304, "beta": 118.47}, "sites": [["K", "4e", 0.1154, 0.1747, 0.1237], ["Mn", "4e", 0.4162, 0.5966, 0.6825], ["H", "4e", 0.4156, 0.2478, 0.0244], ["H", "4e", 0.3719, 0.1134, 0.4795], ["C", "4e", 0.0531, 0.5618, 0.9001], ["C", "4e", 0.1166, 0.6166, 0.7874], ["C", "4e", 0.121, 0.0107, 0.6684], ["C", "4e", 0.173, 0.5537, 0.0675], ["C", "4e", 0.2438, 0.0313, 0.8487], ["C", "4e", 0.3444, 0.6287, 0.1328], ["O", "4e", 0.0359, 0.7066, 0.7003], ["O", "4e", 0.2477, 0.5555, 0.7876], ["O", "4e", 0.2047, 0.5222, 0.4478], ["O", "4e", 0.3244, 0.7346, 0.0703], ["O", "4e", 0.373, 0.1073, 0.8872], ["O", "4e", 0.3877, 0.1744, 0.5617], ["O", "4e", 0.4937, 0.5873, 0.2424]], "relaxed_in": "r²SCAN+rVV10", "starting_structure": "a calculated one from the Materials Cloud three-dimensional crystals database, as copied in the data set Massive Atomic Diversity"}, "values": {"band_gap_eV": 3.28, "gap_type": "direct", "valence_top_at": "Γ", "conduction_bottom_at": "Γ", "least_direct_gap_eV": 3.28}, "ground_state": {"method": "r²SCAN+rVV10", "program": "dft", "energy_above_hull_meV_per_atom": 127, "band_gap_eV": 1.73, "magnetic_order": "antiferromagnetic"}, "notes_on_the_results": {"notes": ["The conduction bands are as low at the zone-boundary point k = (0.5, 0.5, 0), to within 0.01 eV.", "The remaining notes are on the crystal's structure and ground state.", "The crystal's relaxation moved far from the starting structure."]}, "run_times": {"this_property": ["HSE06 single point with band energies (68 atoms, 12 k-points, bands at 7 k-points, spin-polarised): 3.1 min on 32 vCPUs (Intel Xeon)."]}}